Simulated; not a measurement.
{"formula": "ZrTiCu2Si4", "space_group": "P4mm", "property": "relaxed structure and formation energy", "method": {"name": "r²SCAN", "program": "dft", "known_error": "On alloys and other crystals with few anions or none in our tests, it missed measured formation enthalpies by 0.05 eV per atom and volumes by 1.5% on average. Its competing phases and elements may have used any of our builds. Put on one zero, their energies agreed within 0.13 meV per atom in nine of ten, but about one magnetic run in fifty ended in another state."}, "notes": ["A learned potential took the relaxation's first steps, and DFT finished it. No distortion of lower symmetry was looked for, except any that an order of spins or orbitals brings, so the crystal may be unstable against one.", "The hull is built from a list of measured and predicted phases of these elements, in the same method. Most of those were relaxed by a learned potential and then loosely by DFT, which in a few left the potential's cell as it was.", "In our tests the cohesive energies of 22 transition metals missed by 0.4 eV per atom on average, and a compound carries its elements' errors in proportion.", "The states at the Fermi level are averaged over about 0.1 eV.", "A label such as Si1 counts that element's sites, in the structure's order.", "The TiSi₂ in the mixture lies 23 meV per atom below its usual form, which is in space group Fddd (COD 1532210).", "Our list of phases has no other structure of this formula, so none was compared."], "structure": {"cell": {"a": 3.628, "c": 8.823}, "sites": [["Zr", "1a", 0, 0, 0], ["Ti", "1b", 0.5, 0.5, 0.4664], ["Cu", "2c", 0.5, 0, 0.7182], ["Si", "1a", 0, 0, 0.5398], ["Si", "1b", 0.5, 0.5, 0.8922], ["Si", "2c", 0.5, 0, 0.2443]], "relaxed_in": "r²SCAN", "before_relaxation": {"source": "a calculated one from the Open Quantum Materials Database", "space_group": "P4mm", "cell": {"a": 3.641, "c": 8.812}, "sites": [["Zr", "1a", 0, 0, 0], ["Ti", "1b", 0.5, 0.5, 0.4641], ["Cu", "2c", 0.5, 0, 0.7199], ["Si", "1a", 0, 0, 0.5376], ["Si", "1b", 0.5, 0.5, 0.899], ["Si", "2c", 0.5, 0, 0.2429]]}}, "values": {"formation_energy_eV_per_atom": -0.481, "energy_above_hull_meV_per_atom": 37, "cohesive_energy_eV_per_atom": 5.09, "band_gap_eV": 0.0, "states_at_fermi_level_per_eV_per_atom": 0.41, "unenhanced_sommerfeld_coefficient_mJ_per_K2_per_mol_of_atoms": 0.96, "density_g_per_cm3": 5.41, "volume_Å3_per_atom": 14.52, "magnetic_order": "none", "dimensions_of_bonding": 3, "is_polar": true, "nearest_neighbours_Å": {"Cu–Si": 2.38, "Si–Si": 2.57, "Ti–Si": 2.65, "Zr–Si": 2.74}, "neighbours": {"Zr": "8 Si (4 at 2.74 and 4 at 2.82 Å) and 4 Cu at 3.08 Å", "Ti": "8 Si (4 at 2.65 and 4 at 2.67 Å) and 4 Cu at 2.87 Å [distorted cuboctahedron]", "Cu": "4 Si (2 at 2.38 and 2 at 2.40 Å), 4 Cu at 2.57 Å, 2 Ti at 2.87 Å and 2 Zr at 3.08 Å [cuboctahedron]", "Si1": "4 Cu at 2.40 Å and 4 Ti at 2.65 Å", "Si2": "4 Cu at 2.38 Å and 4 Zr at 2.74 Å", "Si3": "4 Si at 2.57 Å, 2 Ti at 2.67 Å and 2 Zr at 2.82 Å"}, "shortest_distances_of_other_pairs_Å": {"Zr–Zr": 3.63, "Ti–Ti": 3.63}, "lowest_mixture_of_other_formulas": [{"formula": "ZrCu2Si2", "space_group": "I4/mmm", "share_of_atoms": 0.625, "formation_energy_eV_per_atom": -0.5, "structure_is_from": "Alexandria"}, {"formula": "TiSi2", "space_group": "Cmcm", "share_of_atoms": 0.375, "formation_energy_eV_per_atom": -0.547, "structure_is_from": "the Materials Project"}], "energy_above_that_mixture_meV_per_atom": 37}, "notes_on_the_results": {"notes": ["The formation energy is relative to ω-Zr (lower in r²SCAN than its usual form), ω-Ti (lower in r²SCAN than its usual form), fcc Cu and diamond Si.", "No lower state came from starting with parallel or opposed spins."]}, "run_times": {"relaxation_and_ground_state": ["The learned potential PET-MAD, first guess at the structure, which DFT may not use (8 atoms): 11 s on 4 vCPUs (AMD EPYC).", "r²SCAN single point, 11 runs: from 6 s (8 atoms, 300 k-points, light settings) to 20 s (16 atoms, 144 k-points, spin-polarised, light settings) on 4 vCPUs, summing to 2.8 min.", "r²SCAN single point (16 atoms, 144 k-points, spin-polarised, light settings): 23 s on 16 vCPUs (Intel Xeon).", "r²SCAN relaxation (8 atoms, 300 k-points, 5 steps): 27 s on 4 vCPUs (Intel Xeon).", "r²SCAN relaxation (8 atoms, 768 k-points, 4 steps): 16 s on 16 vCPUs (Intel Xeon).", "r²SCAN single point with band energies (8 atoms, 384 k-points, bands at 186 k-points): 13 s on 4 vCPUs (AMD EPYC).", "Together these used 25 vCPU-minutes."]}}